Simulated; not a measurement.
{"formula": "AuScTe2", "space_group": "P-42_1m", "property": "dielectric response", "method": {"name": "r²SCAN perturbation theory for the field, and r²SCAN+rVV10 finite displacements for the vibrations, at 0 K", "program": "dft"}, "notes": ["In our tests on crystals that have gaps under 1.5 eV and no Pb or Bi, the electronic permittivity was up to 40% off.", "The indices and the reflectance, at normal incidence, hold well below the gap and above the vibrations, and the polarisability is by Clausius and Mossotti's relation. A single permittivity is a mean over directions, and the single index and the reflectance follow from the mean electronic permittivity. The principal indices are listed lowest first, and the birefringence is their spread.", "Tensors have x along a and y in the plane of a and b, and a Born tensor is that of the atom at its site's listed position, with a row for each direction of the field.", "The listed frequencies are harmonic, at Γ and transverse, with each degenerate set given once. Stability away from Γ wasn't calculated.", "The static permittivity is for a cell that keeps its shape, so it leaves out any part from a piezoelectric strain.", "The remaining notes are on the crystal's structure and ground state.", "The ground state's two gaps alone don't show whether spin–orbit coupling has inverted the bands.", "Without spin–orbit coupling, a narrow gap in r²SCAN+rVV10 of a compound of Sb, Te, Hg or Tl can be too wide as well as too narrow.", "With spin–orbit coupling a gap in r²SCAN+rVV10 is usually too narrow, unless the bands are inverted, so it needn't be nearer the real one than the gap without."], "caution": "Some of these results are doubtful; see the notes after them.", "structure": {"cell": {"a": 6.575, "c": 4.742}, "sites": [["Au", "2a", 0, 0, 0], ["Sc", "2c", 0, 0.5, 0.1677], ["Te", "4e", 0.1998, 0.6998, 0.6944]], "relaxed_in": "r²SCAN+rVV10", "starting_structure": "a calculated one from the Alexandria database"}, "values": {"static_permittivity": 24.4, "electronic_permittivity": 16.4, "ionic_permittivity": 7.98, "refractive_index": 4.05, "principal_refractive_indices": [3.736, 4.195, 4.195], "birefringence": 0.459, "reflectance_below_the_gap": 0.365, "electronic_polarisability_Å3_per_formula_unit": 20.5, "static_permittivity_tensor": [[26.7, 0, 0], [0, 26.7, 0], [0, 0, 19.7]], "electronic_permittivity_tensor": [[17.6, 0, 0], [0, 17.6, 0], [0, 0, 14.0]], "born_charges_e": [{"site": "Au", "mean": 0.77, "tensor": [[0.83, 0.1, 0], [-0.1, 0.83, 0], [0, 0, 0.65]]}, {"site": "Sc", "mean": 3.99, "tensor": [[3.98, 0.07, 0], [0.07, 3.98, 0], [0, 0, 4.02]]}, {"site": "Te", "mean": -2.38, "tensor": [[-2.4, -0.94, -0.08], [-0.94, -2.4, -0.08], [0.07, 0.07, -2.33]]}], "infrared_active_frequencies_cm-1": [31, 49, 90, 117, 132, 148, 162, 198, 216], "permittivity_that_each_adds": [0.84, 0.01, 0.05, 0.78, 0.4, 0.14, 2.91, 1.73, 1.12], "other_optical_frequencies_cm-1": [43, 90, 108, 138, 140, 181], "highest_polar_longitudinal_frequency_cm-1": 233}, "ground_state": {"method": "r²SCAN+rVV10", "program": "dft", "energy_above_hull_meV_per_atom": 61, "magnetic_order": "none"}, "notes_on_the_results": {"notes": ["The least direct gap is only 0.32 eV in r²SCAN+rVV10, whose gaps are usually too narrow, so the electronic permittivity and the figures that grow with it may be too large. In our tests r²SCAN's ε∞ was 7% above measurement in GaAs, but 29% in Cu₂O, whose band edge has d states.", "Of the 7.98 that the ions add to the mean permittivity, 2.91 comes from the vibration at 162 cm⁻¹ (kinetic energy 71% Sc and 28% Te), 1.73 from that at 198 cm⁻¹ (79% Sc and 20% Te) and 1.12 from that at 216 cm⁻¹ (84% Sc and 16% Te). The lowest vibration that adds 0.1 or more is at 31 cm⁻¹ (43% Au, 40% Te and 17% Sc), and adds 0.84. The polar vibrations' mean frequency, weighted by what each adds and taken over inverse squares, is 83 cm⁻¹.", "The lowest optical vibration's kinetic energy is 43% Au, 40% Te and 17% Sc, and the highest one's 84% Sc and 16% Te.", "Spin–orbit coupling may invert the bands, and these values, which leave it out, could then be far off."], "on_the_method": {"known_error": "In our tests against measurements, in r²SCAN, electronic permittivities over 5, in transition metals' compounds, were typically 16% too high (12 crystals), and static ones from 20 to 40 were 16% off (20, mostly measured at room temperature)."}}, "run_times": {"this_property": ["r²SCAN+rVV10 finite-difference Γ-point phonons with their ground state (8 atoms, 180 k-points): 85 s on 16 vCPUs (Intel Xeon).", "r²SCAN DFPT permittivity and Born charges with their ground state (8 atoms, 180 k-points, further k-points of its own for the field's response): 48 s on 16 vCPUs (AMD EPYC).", "Together these used 35 vCPU-minutes."]}}